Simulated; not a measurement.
{"fragment": "C", "formula": "C", "covered_by": "C*, 4 in the cell, or 3.9 a nm²", "face": "Ir(111)", "about": "Part of a network of reactions for the thermal atomic layer deposition of Ir on itself. The slab was cut from the crystal at rev-vdW-DF2's lattice (a = 3.859 Å), and is 11.1 Å thick, with its lowest 67% of atoms held. In rev-vdW-DF2's tests of this slab with Cl, CO and an adatom, a finer k-mesh than the energies' moved an energy of adsorption by up to 0.02 eV (1.0%), a wider cell (where the site was the same) by 0.05 eV (2.3%), and more held layers by 0.06 eV (2.9%), where the percentages are of those energies' mean size.", "method": "Plane-wave PAW DFT in our DFT code. rev-vdW-DF2 made the structures and vibrations, from starts that learned potentials proposed, and r²SCAN+rVV10, optB88-vdW and RPBE are single points on those structures. optB88-vdW is close kin to rev-vdW-DF2, so their agreement shows little. RPBE has no dispersion, so it binds large fragments too weakly, to the slab and to each other. A star marks what is adsorbed. Energies are electronic, with no zero-point energy unless they say so. PET-MAD ran with D3 dispersion. The slab is Ir96, with its lowest 64 atoms held, in a cell of 1.03 nm² by 25 Å, with a dipole correction. Its k-mesh is 2×2 shifted for structures and 3×3 shifted for energies, which are extrapolated from a Gaussian smearing of 0.2 eV. Each energy had a search for lower electronic states. rev-vdW-DF2's also tested for a magnet, and the other methods have spin only where it found one. In a bond or a structure the slab's atoms are marked (s) and the layer's (l), and z is from the slab's highest atom under the layer alone. Atoms count as bonded within 1.22 times the sum of their covalent radii plus 0.1 Å, and hollows of different stacking aren't told apart. Wavenumbers are with the slab held still, so by the reduced mass the stretch of a bond to one of its atoms is too low, by up to about half where that atom is much the lighter. The layer is held still too, so the stretch of a heavy atom's bond to one of its light atoms can be several times too low. The layer's copies are spectators, and whatever the equation names is added to them. Every structure has that same count, which stay whole on the slab but are arranged anew, and its energy is taken against the layer alone, as its own search arranged it, which needn't be the lowest way. What is added can squeeze the spectators into the rest of a small cell, which can cost more than on a wide face at this coverage. Only a metal atom that is added, bare or in a complex, may bond to spectators, and not if one of its ligands is their like. Any other bond to one counts as another species, and so as another step. Whether such a layer would form, or last at a process's temperature, isn't tested here.", "the_layer_alone_in_rev-vdW-DF2": {"copies_by_their_bonds": {"C to 3 Ir": 4}}, "known_errors": ["Against 9 binding energies of H, O and small molecules on Ru, Rh and Ir, derived from measurements, the mean absolute error was 0.33 eV (29% of the mean size) in rev-vdW-DF2, 0.49 (43%) in r²SCAN+rVV10, 0.33 (29%) in optB88-vdW and 0.29 (25%) in RPBE. In rev-vdW-DF2, all of them were too strong. RPBE's error is mostly that of NH₃ and two alkanes, which it binds too weakly or not at all. In rev-vdW-DF2, 7 differences between them of over 0.2 eV (0.61 on average) were 25% off, and 100% had the right sign. So rev-vdW-DF2 missed our pass mark (0.2 eV and 25%, with differences under 50% off and 85% right in sign). Trends between faces are barely tested. No measured case had a halogen, a precursor or a large ligand, or was on Mo or a compound.", "That check is of clean faces. Among spectators only two values were checked, water's binding among O on Ru and CO's barrier to burning among O on Rh (with 0.44 of a layer, against the measured 0.5), and the mean absolute error was 0.18 eV (20% of the mean size) in rev-vdW-DF2, 0.33 (37%) in r²SCAN+rVV10, 0.18 (21%) in optB88-vdW and 0.27 (30%) in RPBE. These are too few for a pass.", "A lower arrangement may exist. A fragment that is no step's reactant has seldom had such a start.", "Of 161 random states and tops on covered faces, a search twice as long from another seed found one lower by over 0.1 eV for 29 (18%), by 1.12 eV at most, and only a higher one for 25. It found one for 1 of the 2 that had none.", "In 14 random cases with no spin in the narrower cells, VASP's r²SCAN+rVV10 gave the saddles' heights over their two ends within 0.008 eV of this program's on average (1.0% of their mean size), and 0.04 eV at worst."], "search": "The learned potential PET-MAD relaxed 56 starts, and then 32 changes to the lowest. Another learned potential relaxed the lowest again. DFT relaxed 4 of the proposed structures.", "reaction": "CH4(g) → C* + 2 H2(g)", "its_energy_eV": {"covered": {"rev-vdW-DF2": 2.18, "r²SCAN+rVV10": 2.27, "optB88-vdW": 2.22, "RPBE": 2.5, "range": "0.32 eV, 14% of their mean size (0.09 eV without RPBE)", "signs": "agree"}, "clean": {"rev-vdW-DF2": 1.38, "r²SCAN+rVV10": 1.4, "optB88-vdW": 1.46, "RPBE": 1.74}}, "rise_from_the_clean_face_eV": {"rev-vdW-DF2": 0.8, "r²SCAN+rVV10": 0.87, "optB88-vdW": 0.77, "RPBE": 0.76, "range": "0.11 eV, 14% of their mean size (0.10 eV without RPBE)", "signs": "agree"}, "in_rev-vdW-DF2": {"bonded": "C to 3 Ir", "bonded_on_the_clean_face": "C to 3 Ir", "bonds_to_the_slab_Å": {"C1–Ir(s)": [1.95, 1.95, 1.95]}, "bader_charge_e": -0.42, "work_function_eV": {"the_layer_alone": 5.92, "with_it": 5.99}, "wavenumbers_cm-1": "459 470 600", "to_the_nearest_spectators_Å": ["C1–C(l) 4.16", "C1–C(l) 4.17", "C1–C(l) 4.18"], "structure_Å": "C1 0.00 0.00 1.16; Ir(s) -0.02 -1.59 0.04; Ir(s) -1.36 0.85 0.04; Ir(s) 1.40 0.76 0.04; C(l) -4.06 -0.92 1.08; C(l) 1.37 3.94 1.05; C(l) 2.74 -3.15 1.06"}, "run_times": ["a search for a fragment's layers with the learned potential PET-MAD (116 atoms): 1,825 s on 16 vCPUs (AMD EPYC).", "anneals by molecular dynamics, and relaxations with a learned potential, and not DFT (100 atoms): 67 s on one shared H100.", "relaxations with a learned potential, and not DFT, 2 runs (100 to 101 atoms): 1 s each on one shared H100.", "rev-vdW-DF2 relaxation of a slab in our DFT code, 9 runs (100 to 101 atoms): 61 to 294 s each on 16 vCPUs (AMD EPYC, Intel Xeon).", "rev-vdW-DF2 single point on a slab in our DFT code, with a search for lower electronic states, 4 runs (100 to 101 atoms): 78 to 938 s each on 16 vCPUs (AMD EPYC, Intel Xeon).", "a search for a fragment's poses with the learned potential PET-MAD (97 atoms): 49 s on 16 vCPUs (AMD EPYC).", "a search for a fragment's poses among spectators with the learned potential PET-MAD (101 atoms): 92 s on 16 vCPUs (Intel Xeon).", "r²SCAN+rVV10 single point on a slab in our DFT code, with a search for lower electronic states, 2 runs (100 to 101 atoms): 252 to 496 s each on 16 vCPUs (AMD EPYC, Intel Xeon).", "optB88-vdW single point on a slab in our DFT code, with a search for lower electronic states, 2 runs (100 to 101 atoms): 75 to 105 s each on 16 vCPUs (AMD EPYC, Intel Xeon).", "RPBE single point on a slab in our DFT code, with a search for lower electronic states, 2 runs (100 to 101 atoms): 63 to 127 s each on 16 vCPUs (Intel Xeon).", "rev-vdW-DF2 force constants of an adsorbate by finite differences in our DFT code (101 atoms): 173 s on 16 vCPUs (AMD EPYC)."]}